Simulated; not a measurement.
{"formula": "Ba2Ag3Ge", "space_group": "Pmm2", "property": "relaxed structure and formation energy", "method": {"name": "r²SCAN", "program": "our DFT code", "known_error": "On alloys and other crystals with few anions or none in our tests, it missed measured formation enthalpies by 0.05 eV per atom and volumes by 1.5% on average. Its competing phases and elements may have used any of our builds. Put on one zero, their energies agreed within 0.13 meV per atom in nine of ten, but about one magnetic run in fifty ended in another state."}, "notes": ["A learned potential took the relaxation's first steps, and DFT finished it. No distortion of lower symmetry was looked for, except any that an order of spins or orbitals brings, so the crystal may be unstable against one.", "The hull is built from a list of measured and predicted phases of these elements, in the same method. Most of those were relaxed by a learned potential and then loosely by DFT, which in a few left the potential's cell as it was.", "In our tests the cohesive energies of 22 transition metals missed by 0.4 eV per atom on average, and a compound carries its elements' errors in proportion.", "The states at the Fermi level are averaged over about 0.1 eV.", "A label such as Ba1 counts that element's sites, in the structure's order.", "The formation energy is relative to bcc Ba, fcc Ag and diamond Ge.", "Our list of phases has no other structure of this formula, so none was compared."], "values": {"formation_energy_eV_per_atom": -0.346, "energy_above_hull_meV_per_atom": 55, "cohesive_energy_eV_per_atom": 3.11, "band_gap_eV": 0.0, "states_at_fermi_level_per_eV_per_atom": 0.69, "unenhanced_sommerfeld_coefficient_mJ_per_K2_per_mol_of_atoms": 1.63, "density_g_per_cm3": 6.29, "volume_Å3_per_atom": 29.54, "magnetic_order": "none", "dimensions_of_bonding": 3, "is_polar": true, "nearest_neighbours_Å": {"Ag–Ge": 2.6, "Ag–Ag": 2.8, "Ba–Ag": 3.41, "Ba–Ge": 3.42}, "neighbours": {"Ba1": "8 Ag (2 at 3.41, 4 at 3.54 and 2 at 3.61 Å) and 4 Ge at 3.60 Å", "Ba2": "2 Ge at 3.42 Å and 10 Ag (4 at 3.59, 4 at 3.61 and 2 at 3.71 Å)", "Ag1": "2 Ge at 2.60 Å, 1 Ag at 2.82 Å and 6 Ba (2 at 3.41 and 4 at 3.61 Å)", "Ag2": "3 Ag (2 at 2.80 and 1 at 2.82 Å) and 6 Ba (4 at 3.59 and 2 at 3.61 Å)", "Ag3": "1 Ge at 2.66 Å, 2 Ag at 2.80 Å and 6 Ba (4 at 3.54 and 2 at 3.71 Å)", "Ge": "3 Ag (2 at 2.60 and 1 at 2.66 Å) and 6 Ba (2 at 3.42 and 4 at 3.60 Å)"}, "lowest_mixture_of_other_formulas": [{"formula": "BaAg2", "space_group": "P6/mmm", "share_of_atoms": 0.667, "formation_energy_eV_per_atom": -0.291, "structure_is_from": "the Materials Project"}, {"formula": "Ba2AgGe3", "space_group": "Fddd", "share_of_atoms": 0.333, "formation_energy_eV_per_atom": -0.621, "structure_is_by_analogy": true}], "energy_above_that_mixture_meV_per_atom": 55}, "structure": {"cell": {"a": 4.643, "b": 4.729, "c": 8.072}, "sites": [["Ba", "1a", 0, 0, 0], ["Ba", "1b", 0, 0.5, 0.4852], ["Ag", "1c", 0.5, 0, 0.3088], ["Ag", "1c", 0.5, 0, 0.6578], ["Ag", "1d", 0.5, 0.5, 0.8443], ["Ge", "1d", 0.5, 0.5, 0.1741]], "relaxed_in": "r²SCAN", "before_relaxation": {"source": "a calculated one from the Alexandria database", "space_group": "Pmm2", "cell": {"a": 4.571, "b": 4.802, "c": 8.23}, "sites": [["Ba", "1a", 0, 0, 0], ["Ba", "1b", 0, 0.5, 0.4908], ["Ag", "1c", 0.5, 0, 0.3109], ["Ag", "1c", 0.5, 0, 0.6587], ["Ag", "1d", 0.5, 0.5, 0.846], ["Ge", "1d", 0.5, 0.5, 0.1746]]}}, "repeats": [{"of": "relaxation and ground state", "report": ["VASP relaxed Ba₂Ag₃Ge again in r²SCAN, from our DFT code's structure but with its own starting spins, with VASP's own PAW files and energies of the elements. Our DFT code's values are in brackets.", "It has space group Pmm2, with a = 4.644 Å (4.643 Å), b = 4.731 Å (4.729 Å), c = 8.076 Å (8.072 Å), and no atom shifted by more than 0.012 Å within the cell.", "Formation energy: −0.347 eV per atom (−0.346).", "Volume: 29.57 Å³ per atom (29.54).", "Gap: 0.00 eV (0.00)."], "run_times": {"this_calculation": ["The learned potential PET-OMat, finite-difference Hessian to precondition DFT's relaxation (6 atoms): 11 s on 4 vCPUs (AMD EPYC)."]}}], "notes_on_the_results": {"notes": ["The BaAg₂ in the mixture lies 7 meV per atom below a measured form, which is in space group Imma (COD 2009180).", "No lower state came from starting with parallel spins. The relaxation ended with a net 0.13 μB in its cell of 6 atoms, which counts as only a trace, so the final run had no spin."]}, "run_times": {"relaxation_and_ground_state": ["The learned potential PET-MAD, first guess at the structure, which DFT may not use (6 atoms): 13 s on 4 vCPUs (AMD EPYC).", "Our DFT code, r²SCAN single point, 5 runs (6 atoms): from 13 s (192 k-points, light settings) to 33 s (192 k-points, spin-polarised, light settings) on 4 vCPUs (AMD EPYC), summing to 1.8 min.", "Our DFT code, r²SCAN relaxation, 2 runs (6 atoms, 216 k-points, spin-polarised, 6 steps): 24 to 34 s each on 16 vCPUs (AMD EPYC).", "Our DFT code, r²SCAN single point with band energies (6 atoms, 280 k-points, bands at 238 k-points): 14 s on 16 vCPUs (AMD EPYC).", "Together these used 27 vCPU-minutes."]}}